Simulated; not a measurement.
{"title": "On amorphous HfO₂ with 6.7 F per nm², one Hf atom takes 3 Br in exchange for the surface's halide", "sort": "ligand exchange", "process": "A model of a step in thermal atomic layer etching. Materials and reagents are varied systematically, so this pair needn't be a known or workable etch.", "surface": "amorphous HfO₂ with 6.7 F per nm². The reacting atom is one of the top Hf atoms, chosen for its bonds to F. As prepared it has 5 F and 1 O as neighbours, of which 1 F is terminal. But the starting surface here is a rebuilt form that a search found, 0.21 eV below the prepared one in r²SCAN+rVV10, in which the Hf atom has 5 F and 1 O as neighbours. An O and an F beside that atom have traded sites.", "notation": "Each energy is that of its equation's right side less the left, so it's negative where energy is released. What isn't in square brackets is a gas.", "series": [{"series": "On fluorides and fluorinated surfaces, a metal atom takes 3 Br in exchange for the surface's halide", "what_changes": "the surface", "here": "amorphous HfO₂ with 6.7 F per nm²"}, {"series": "On surfaces of HfO₂ that end in a halide, a metal atom takes 3 Br in exchange for the surface's halide", "what_changes": "the face or the site", "here": "amorphous HfO₂ with 6.7 F per nm²"}, {"series": "On amorphous HfO₂ with 6.7 F per nm², one Hf atom takes 3 of an anionic ligand in exchange for the surface's halide", "what_changes": "the ligand", "here": "Br"}, {"series": "On amorphous HfO₂ with 6.7 F per nm², one Hf atom takes one Br after another", "what_changes": "their number", "here": 3}], "method": {"slab": "The slab was cut from a glass that the learned potential PET-MAD-S 1.6 quenched from the melt, and that r²SCAN+rVV10 relaxed to zero stress. Its lower part is held, and carries three split water molecules. That potential placed the water, and annealed the slab, and r²SCAN+rVV10 then chose among several forms. The top's F atoms took the places of the hydroxyls from four split water molecules. For this record DFT relaxed all but the 49 held atoms of the slab's 97 (Hf₂₈H₆O₅₅F₈), in a periodic cell of 11.05 by 10.82 Å at 92° (1.19 nm²) that is 32.5 Å high.", "dft": "Plane-wave PAW DFT in our DFT code, with a cutoff of 570 eV (around which the plane waves fade out), the Γ point alone, Gaussian smearing of 0.02 eV and a dipole correction. Each gas is one molecule in a box, at the same cutoff. Structures were converged on r²SCAN+rVV10's own forces, to 0.03 eV/Å unless a doubt says otherwise, by our optimiser, in which a learned potential only chooses the next point. Each energy is then a single point with a search for lower electronic states, magnetic ones included. The values in HSE06-D3(BJ), rev-vdW-DF2, RPBE and ωB97M-V are such single points on r²SCAN+rVV10's structures, and not those methods' own minima or saddles. RPBE has no dispersion term, so can put a state that dispersion binds, as it does a large adsorbed molecule, far too high.", "search": "Each changed surface was searched with the potential PET-MAD-S 1.6, learned from r²SCAN without spin, with D3(BJ) added, in 432 to 528 relaxations from random starts, short hot dynamics, ligands placed anew and hops of anions. Only forms in which every ligand is whole and bonded to the reacting atom, and no other metal atom has moved by over 1.6 Å, were counted. Those counts include a deeper search, from new starts and with more moves of anions, for the surface with 2 Br on its Hf atom and 2 F fewer, the surface with 3 Br on its Hf atom and 3 F fewer and the surface without its Hf atom and 4 F. The vacancy was also searched without the limit on moves, which gained 0.1 eV at most. More starts were then made from these states' forms and their relatives' (with other ligands, or more or fewer, on this slab or a like one), and most were first relaxed and ranked with a second learned potential. Such a start led DFT to the given form of [the starting surface], [the surface with 2 Br on its Hf atom and 2 F fewer] and [the surface with 3 Br on its Hf atom and 3 F fewer]. This record's counts and times leave out that ranking, and the starts that weren't kept. Molecules' shapes and spins were searched with the learned potential OrbMol-v2. DFT relaxed the lowest one or few of each, and its own lowest is given. A lower form may exist."}, "known_errors": ["This sort missed our check against the temperatures at which chlorosilanes and TiCl₄ begin to etch fluoride powders, which tests only an order. Over 17 cases, the energy of an atom's whole removal from one flat face in r²SCAN+rVV10 put 28 of 38 like pairs (74%) in the measured order, where the mark was 75% and chance gives 50%. Those cases rest on seven slabs, and no other ligand or sort of surface was tested.", "A search with twice the effort and another seed led DFT to a form of one of the changed surfaces over 0.1 eV lower in 11 of 46 repeated cases (by up to 1.33 eV). Those repeats were made without any deeper search. On halides, slabs with 1.5 to 2.1 times the atoms changed 12 cases' energies by 0.076 eV on average (2.1% of their mean size), and by at most 0.22. VASP, on the same structures and where it found the same total moments, changed 26 cases' energies by 0.035 eV on average (1.3% of their mean size), and by at most 0.18. A finer k-mesh changed 24 cases' energies by 0.007 eV on average (0.2% of their mean size), and by at most 0.08.", "With two or more ligands on the atom, one search alone can miss a far lower form. ", "Molecules and crystals passed our check of the changes between like cases, against measured or tabulated enthalpies, which include the vibrations that these energies lack. r²SCAN+rVV10's mean errors, with their shares of the enthalpies' mean size, were 0.17 eV (5%) for 19 sublimations of halides, 0.10 eV (9%) for 13 gaseous dimers and adducts, 0.31 eV (33%) for 9 gas reactions that each exchange two to four F for Cl (half of it from InF₃ alone) and 0.33 eV (35%) for 4 reactions that form gaseous acetylacetonates. In the first two groups its values mostly lie above the enthalpies. On r²SCAN+rVV10's structures the four shares were 4, 8, 50 and 52% in HSE06-D3(BJ); 11, 10, 39 and 46% in rev-vdW-DF2; 43, 42, 41 and 53% in RPBE; 4, 5, 35 and 24% in ωB97M-V.", "Energies are electronic ones, extrapolated to no smearing, with no zero-point, thermal or entropy terms and no spin–orbit coupling. They hold for this slab and coverage, and the slab's size wasn't varied for this case.", "These are differences between minima. No barrier was calculated, nor any decomposition of the ligands, and each gas is the one written molecule, though some would condense or form larger ones."], "doubts": ["This is one patch of 1.2 nm² of one glass, whose sites differ from each other and from other patches'."], "values": [{"quantity": "energy to take up the last ligand from its acid", "definition": "[the surface with 2 Br on its Hf atom and 2 F fewer] + HBr → [the surface with 3 Br on its Hf atom and 3 F fewer] + HF", "eV": {"r²SCAN+rVV10": 0.26, "HSE06-D3(BJ)": 0.1, "rev-vdW-DF2": 0.28, "RPBE": 0.32, "ωB97M-V": 0.24}, "agreement": "The 4 methods with dispersion agree on the sign, and span 0.18 eV, or 69% of r²SCAN+rVV10's value. RPBE, without dispersion, has the same sign as r²SCAN+rVV10."}, {"quantity": "energy for the atom to leave with its ligands", "definition": "[the surface with 3 Br on its Hf atom and 3 F fewer] → [the surface without its Hf atom and 4 F] + HfFBr₃", "eV": {"r²SCAN+rVV10": 4.41, "HSE06-D3(BJ)": 4.52, "rev-vdW-DF2": 3.62, "RPBE": 1.8, "ωB97M-V": 4.61}, "agreement": "The 4 methods with dispersion agree on the sign, and span 0.99 eV, or 22% of r²SCAN+rVV10's value. RPBE, without dispersion, has the same sign as r²SCAN+rVV10."}, {"quantity": "energy for the atom to leave as its plain halide", "definition": "[the starting surface] → [the surface without its Hf atom and 4 F] + HfF₄", "eV": {"r²SCAN+rVV10": 4.53, "HSE06-D3(BJ)": 4.27, "rev-vdW-DF2": 3.63, "RPBE": 1.97, "ωB97M-V": 4.66}, "agreement": "The 4 methods with dispersion agree on the sign, and span 1.03 eV, or 23% of r²SCAN+rVV10's value. RPBE, without dispersion, has the same sign as r²SCAN+rVV10."}, {"quantity": "energy of the whole removal from this site", "definition": "[the starting surface] + 3 HBr → [the surface without its Hf atom and 4 F] + HfFBr₃ + 3 HF", "eV": {"r²SCAN+rVV10": 5.09, "HSE06-D3(BJ)": 4.59, "rev-vdW-DF2": 4.29, "RPBE": 2.66, "ωB97M-V": 5.23}, "agreement": "The 4 methods with dispersion agree on the sign, and span 0.94 eV, or 18% of r²SCAN+rVV10's value. RPBE, without dispersion, has the same sign as r²SCAN+rVV10."}, {"quantity": "energy to take up the last ligand from another reagent", "definition": "[the surface with 2 Br on its Hf atom and 2 F fewer] + SiBr₄ → [the surface with 3 Br on its Hf atom and 3 F fewer] + SiFBr₃", "eV": {"r²SCAN+rVV10": -0.28, "HSE06-D3(BJ)": -0.3, "rev-vdW-DF2": -0.2, "RPBE": -0.14, "ωB97M-V": -0.3}, "agreement": "The 4 methods with dispersion agree on the sign, and span 0.10 eV, or 36% of r²SCAN+rVV10's value. RPBE, without dispersion, has the same sign as r²SCAN+rVV10."}, {"quantity": "energy of the whole removal from this site by that reagent", "definition": "[the starting surface] + 3 SiBr₄ → [the surface without its Hf atom and 4 F] + HfFBr₃ + 3 SiFBr₃", "eV": {"r²SCAN+rVV10": 3.44, "HSE06-D3(BJ)": 3.37, "rev-vdW-DF2": 2.85, "RPBE": 1.28, "ωB97M-V": 3.62}, "agreement": "The 4 methods with dispersion agree on the sign, and span 0.77 eV, or 22% of r²SCAN+rVV10's value. RPBE, without dispersion, has the same sign as r²SCAN+rVV10."}], "notes": ["In the search for the surface with 2 Br on its Hf atom and 2 F fewer, the learned potential met a form 0.14 eV below the given one, in which a ligand was no longer bonded to the reacting atom, and which DFT didn't calculate. That form was passed over, so the state may be metastable.", "In the search for the surface with 3 Br on its Hf atom and 3 F fewer, the learned potential met a form 0.22 eV below the given one, in which a ligand was no longer bonded to the reacting atom, and which DFT didn't calculate. That form was passed over, so the state may be metastable.", "Around the vacancy, 1 of the surface's own O has changed site. That state's energy includes this, on which the methods can differ much."], "states": {"about": "All of these are r²SCAN+rVV10's, unless a key names another method. An atom's number is its place in the cell, and a bonded neighbour is any atom within about 1.3 times the sum of the covalent radii. A slab's gap and edges are those of the whole thin slab at its k-points, surface states and underside included, so they aren't the material's own. Where a molecule has no bound empty level, its LUMO is a state of its box. The dipole is the whole cell's, and is positive where its positive end is on top. Numbers differ from state to state. Positions are those of the reacting atom, its ligands and their bonded neighbours, or of the atoms around a vacancy, with the vacuum along +z.", "each": [{"state": "the starting surface", "formula": "Hf₂₈H₆O₅₅F₈", "other_starts_relaxed_by_dft_lie_higher_by_eV": [0.21], "bonded_neighbours_Å": {"Hf55": "F97 1.88, F72 2.07, F94 2.12, F96 2.16, F95 2.20, O81 1.94"}, "bonds_that_tie_it_to_the_surface_Å": {"Hf55": [1.94, 2.07, 2.12, 2.16, 2.2]}, "bader_charges_e": {"Hf55": 2.83}, "gap_eV": {"r²SCAN+rVV10": 4.42, "HSE06-D3(BJ)": 5.53}, "band_edges_from_the_vacuum_eV": {"r²SCAN+rVV10": {"highest_filled": -7.47, "lowest_empty": -3.05}, "HSE06-D3(BJ)": {"highest_filled": -8.19, "lowest_empty": -2.66}}, "dipole_e_Å": -0.63, "positions_Å": "Hf55 4.42 5.08 17.03; F72 5.22 3.18 17.17; O81 6.02 6.02 16.47; F94 3.00 6.65 17.15; F95 2.74 3.65 16.98; F96 3.51 5.46 15.11; F97 4.49 5.29 18.90"}, {"state": "the surface with 2 Br on its Hf atom and 2 F fewer", "formula": "Hf₂₈H₆O₅₅Br₂F₆", "other_starts_relaxed_by_dft_lie_higher_by_eV": [0.25, 0.26, 0.29, 0.31], "bonded_neighbours_Å": {"Hf55": "F95 1.88, F72 2.02, F94 2.13, O81 1.91, Br96 2.71, Br97 2.99"}, "bonds_that_tie_it_to_the_surface_Å": {"Hf55": [1.91, 2.02, 2.13]}, "ligands'_bonds_to_metal_atoms_Å": ["Br: Br96–Hf55 2.71, Br96–Hf84 2.72", "Br: Br97–Hf55 2.99, Br97–Hf74 3.06, Br97–Hf79 2.74"], "rise_from_its_starting_place_Å": 0.23, "bader_charges_e": {"Hf55": 2.71, "Br96": -0.63, "Br97": -0.66, "sum over the ligands": -1.28}, "gap_eV": {"r²SCAN+rVV10": 4.48, "HSE06-D3(BJ)": 5.59}, "dipole_e_Å": -0.63}, {"state": "the surface with 3 Br on its Hf atom and 3 F fewer", "formula": "Hf₂₈H₆O₅₅Br₃F₅", "other_starts_relaxed_by_dft_lie_higher_by_eV": [0.28, 0.33, 0.35, 0.41], "bonded_neighbours_Å": {"Hf55": "O81 1.89, F72 2.01, F94 2.12, Br97 2.49, Br95 2.71, Br96 3.02"}, "bonds_that_tie_it_to_the_surface_Å": {"Hf55": [1.89, 2.01, 2.12]}, "ligands'_bonds_to_metal_atoms_Å": ["Br: Br95–Hf55 2.71, Br95–Hf84 2.72", "Br: Br96–Hf55 3.02, Br96–Hf74 3.04, Br96–Hf79 2.74", "Br: Br97–Hf55 2.49"], "rise_from_its_starting_place_Å": 0.27, "bader_charges_e": {"Hf55": 2.59, "Br95": -0.63, "Br96": -0.66, "Br97": -0.59, "sum over the ligands": -1.88}, "gap_eV": {"r²SCAN+rVV10": 4.46, "HSE06-D3(BJ)": 5.56}, "band_edges_from_the_vacuum_eV": {"r²SCAN+rVV10": {"highest_filled": -7.56, "lowest_empty": -3.1}, "HSE06-D3(BJ)": {"highest_filled": -8.26, "lowest_empty": -2.7}}, "dipole_e_Å": -0.65, "positions_Å": "Hf55 4.73 5.21 17.30; F72 5.50 3.40 16.89; Hf74 4.73 1.54 15.94; Hf79 1.83 3.18 15.08; O81 6.17 6.22 16.61; Hf84 1.88 6.95 15.43; F94 3.60 5.56 15.54; Br95 2.87 7.07 17.96; Br96 2.70 3.00 17.68; Br97 5.32 5.10 19.72"}, {"state": "HBr", "formula": "HBr", "bonded_neighbours_Å": {"H1": "Br2 1.42"}, "bader_charges_e": {"H1": 0.13, "Br2": -0.13}}, {"state": "HF", "formula": "HF", "bonded_neighbours_Å": {"H1": "F2 0.92"}, "bader_charges_e": {"H1": 0.72, "F2": -0.72}}, {"state": "the surface without its Hf atom and 4 F", "formula": "Hf₂₇H₆O₅₅F₄", "other_starts_relaxed_by_dft_lie_higher_by_eV": [0.21, 0.35, 0.42], "bonded_neighbours_Å": {"F92": "Hf82 1.91", "Hf82": "F92 1.91, O81 1.96, O67 1.99, O76 2.11, O54 2.18", "Hf77": "O23 2.00, O51 2.01, O73 2.07, O76 2.15, O53 2.24, O64 2.26", "Hf72": "O23 1.98, O57 1.99, O51 2.07, O65 2.08, F80 2.23, F75 2.34", "Hf70": "F69 1.89, O55 2.01, O78 2.05, O60 2.07, O66 2.11", "Hf24": "O44 2.00, O64 2.01, O25 2.02, O51 2.08, O10 2.11, O79 2.23", "O79": "Hf48 1.99, Hf38 2.20, Hf24 2.23", "Hf38": "O34 1.99, O29 2.05, O10 2.09, O55 2.13, O79 2.20, O83 2.29, O44 2.34"}, "gap_eV": {"r²SCAN+rVV10": 4.35, "HSE06-D3(BJ)": 5.45}, "dipole_e_Å": -0.44, "positions_Å": "Hf24 4.00 3.95 12.77; Hf38 6.21 5.76 11.69; Hf70 7.59 6.55 15.21; Hf72 4.60 1.57 15.97; Hf77 2.01 3.12 15.26; O79 4.14 6.14 12.36; Hf82 1.89 7.03 15.51; F92 3.17 6.84 16.91"}, {"state": "HfFBr₃", "formula": "HfBr₃F", "bonded_neighbours_Å": {"Hf1": "F2 1.87, Br4 2.45, Br3 2.45, Br5 2.45"}, "bader_charges_e": {"Hf1": 2.38, "F2": -0.67, "Br3": -0.57, "Br4": -0.57, "Br5": -0.57}, "homo_lumo_gap_eV": {"r²SCAN+rVV10": 5.25, "HSE06-D3(BJ)": 6.05}, "positions_Å": "Hf1 8.45 8.46 7.98; F2 8.55 9.75 6.63; Br3 8.26 6.25 6.92; Br4 10.50 8.60 9.33; Br5 6.48 8.92 9.36"}, {"state": "HfF₄", "formula": "HfF₄", "bonded_neighbours_Å": {"Hf1": "F5 1.89, F2 1.89, F4 1.89, F3 1.89"}, "bader_charges_e": {"Hf1": 2.78, "F5": -0.69}}, {"state": "SiBr₄", "formula": "SiBr₄", "bonded_neighbours_Å": {"Si1": "Br4 2.19, Br3 2.19, Br5 2.19, Br2 2.19"}, "bader_charges_e": {"Si1": 2.72, "Br5": -0.68}}, {"state": "SiFBr₃", "formula": "SiBr₃F", "bonded_neighbours_Å": {"Si1": "F2 1.58, Br3 2.18, Br4 2.18, Br5 2.18"}, "bader_charges_e": {"Si1": 2.94, "F2": -0.86, "Br5": -0.69}}]}, "run_times": ["r²SCAN+rVV10 relaxation in our DFT code, with the learned potential PET-MAD choosing the steps, 22 runs (92 to 97 atoms): 44 to 158 s each on 16 vCPUs (AMD EPYC, AMD EPYC 9755, Intel Xeon).", "r²SCAN+rVV10 single point in our DFT code, with a search for lower electronic states, 22 runs (92 to 97 atoms): 86 to 299 s each on 16 vCPUs (AMD EPYC, AMD EPYC 9755, Intel Xeon).", "search for low forms with the learned potential PET-MAD and D3(BJ), 8 runs (92 to 97 atoms): 870 to 3,118 s each on 16 vCPUs (AMD EPYC, Intel Xeon).", "search for low forms with the learned potential PET-MAD and D3(BJ), 2 runs (92 to 97 atoms): 1,340 to 1,864 s each on 32 vCPUs (AMD EPYC, Intel Xeon).", "rev-vdW-DF2 single point in our DFT code, with a search for lower electronic states, 5 runs (92 to 97 atoms): 72 to 161 s each on 16 vCPUs (AMD EPYC, AMD EPYC 9755, Intel Xeon 6975P-C).", "RPBE single point in our DFT code, with a search for lower electronic states, 5 runs (92 to 97 atoms): 41 to 119 s each on 16 vCPUs (AMD EPYC, AMD EPYC 9755, Intel Xeon 6975P-C).", "HSE06-D3(BJ) single point in our DFT code, with a search for lower electronic states, 3 runs (97 atoms): 20 to 28 s each on one H100.", "ωB97M-V single point in our DFT code, with a search for lower electronic states, 3 runs (97 atoms): 52 to 57 s each on one H100.", "search for a molecule's low forms with the learned potential OrbMol-v2, 6 runs (2 to 5 atoms): 9 to 16 s each on 8 vCPUs (AMD EPYC, Intel Xeon).", "r²SCAN+rVV10 relaxation of a molecule in our DFT code, with the learned potential OrbMol-v2 choosing the steps, 6 runs (2 to 5 atoms): 12 to 49 s each on 16 vCPUs (AMD EPYC, Intel Xeon).", "r²SCAN+rVV10 single point of a molecule in our DFT code, with a search for lower electronic states, 6 runs (2 to 5 atoms): 32 to 57 s each on 8 vCPUs (AMD EPYC).", "rev-vdW-DF2 single point of a molecule in our DFT code, with a search for lower electronic states, 6 runs (2 to 5 atoms): 18 to 77 s each on 8 vCPUs (AMD EPYC, Intel Xeon).", "RPBE single point of a molecule in our DFT code, with a search for lower electronic states, 6 runs (2 to 5 atoms): 9 to 41 s each on 8 vCPUs (AMD EPYC, Intel Xeon).", "HSE06-D3(BJ) single point of a molecule in our DFT code, with a search for lower electronic states, 2 runs (2 atoms): 19 to 21 s each on 8 vCPUs (AMD EPYC).", "ωB97M-V single point of a molecule in our DFT code, with a search for lower electronic states, 2 runs (2 atoms): 59 to 66 s each on 8 vCPUs (AMD EPYC).", "HSE06-D3(BJ) single point in our DFT code, with a search for lower electronic states (92 atoms): 20 s on one H200.", "ωB97M-V single point in our DFT code, with a search for lower electronic states (92 atoms): 46 s on one H200.", "HSE06-D3(BJ) single point of a molecule in our DFT code, with a search for lower electronic states (5 atoms): 34 s on 16 vCPUs (AMD EPYC).", "ωB97M-V single point of a molecule in our DFT code, with a search for lower electronic states (5 atoms): 191 s on 16 vCPUs (Intel Xeon).", "HSE06-D3(BJ) single point of a molecule in our DFT code, with a search for lower electronic states, 3 runs (5 atoms): 11 s each on one H200.", "ωB97M-V single point of a molecule in our DFT code, with a search for lower electronic states, 2 runs (5 atoms): 17 s each on one H100.", "HSE06-D3(BJ) single point in our DFT code, with a search for lower electronic states (92 atoms): 822 s on 16 vCPUs (AMD EPYC 9755).", "ωB97M-V single point in our DFT code, with a search for lower electronic states (92 atoms): 2,588 s on 16 vCPUs (AMD EPYC).", "ωB97M-V single point of a molecule in our DFT code, with a search for lower electronic states (5 atoms): 17 s on one H200."]}